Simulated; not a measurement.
{"formula": "ZrCu7In5", "space_group": "Imm2", "property": "electric field gradients and quadrupole couplings", "method": {"name": "r²SCAN", "program": "dft", "known_error": "In our tests on 74 crystals, 83 quadrupole couplings of various elements lay typically 10% from the measured ones, and within 25% four times in five, though small ones can be far off."}, "notes": ["The gradients are for atoms at rest. Vzz is the tensor's principal value of largest size. A coupling is the size of eQVzz/h, for the isotope's tabulated quadrupole moment Q (Stone, IAEA, INDC(NDS)-0833, 2021). A site's number counts its element's sites in the structure's order.", "Spin–orbit coupling is left out, which can move the gradients at and beside In. In our tests it moved some heavy elements' by next to nothing, and Bi's in Bi₂Se₃ by over half."], "caution": "Some of these results are doubtful; see the notes after them.", "values": {"sites": {"Zr": {"Vzz_1e21_V_per_m2": null}, "Cu1": {"Vzz_1e21_V_per_m2": -4.47, "asymmetry": 0.36, "Vzz_axis": "along b", "isotope": "63Cu", "quadrupole_coupling_size_MHz": 23.8, "highest_NQR_line_MHz": 12.1}, "Cu2": {"Vzz_1e21_V_per_m2": -2.86, "asymmetry": 0.57, "Vzz_axis": "at 34° to its shortest bond (to Cu)", "isotope": "63Cu", "quadrupole_coupling_size_MHz": 15.2, "highest_NQR_line_MHz": 8.0}, "Cu3": {"Vzz_1e21_V_per_m2": -2.87, "asymmetry": 0.69, "Vzz_axis": "at 28° to its shortest bond (to Cu)", "isotope": "63Cu", "quadrupole_coupling_size_MHz": 15.3, "highest_NQR_line_MHz": 8.22}, "In1": {"Vzz_1e21_V_per_m2": 11.1, "asymmetry": 0.48, "isotope": "115In", "quadrupole_coupling_size_MHz": 208, "highest_NQR_line_MHz": 33.9}, "In2": {"Vzz_1e21_V_per_m2": 10.6, "asymmetry": 0.53, "isotope": "115In", "quadrupole_coupling_size_MHz": 197, "highest_NQR_line_MHz": 32.1}, "In3": {"Vzz_1e21_V_per_m2": 10.2, "asymmetry": 0.63, "isotope": "115In", "quadrupole_coupling_size_MHz": 191, "highest_NQR_line_MHz": 30.7}, "In4": {"Vzz_1e21_V_per_m2": 4.78, "asymmetry": 0.73, "isotope": "115In", "quadrupole_coupling_size_MHz": 89.2, "highest_NQR_line_MHz": 14.2}}}, "structure": {"cell": {"a": 5.204, "b": 8.947, "c": 9.016}, "sites": [["Zr", "2a", 0, 0, 0], ["Cu", "2b", 0, 0.5, 0.3321], ["Cu", "4d", 0, 0.272, 0.5057], ["Cu", "8e", 0.2501, 0.2422, 0.7665], ["In", "2a", 0, 0, 0.3473], ["In", "2a", 0, 0, 0.6718], ["In", "2b", 0, 0.5, 0.6833], ["In", "4d", 0, 0.3358, 0.0172]], "relaxed_in": "r²SCAN", "starting_structure": "a guess, made by putting other elements into another crystal's structure, and relaxing or resizing it with learned potentials"}, "ground_state": {"method": "r²SCAN", "program": "dft", "energy_above_hull_meV_per_atom": 22, "magnetic_order": "none"}, "notes_on_the_results": {"notes": ["In 10²¹ V/m², Vzz comes out as +0.37 (asymmetry 0.38) at Zr. That isn't given as a value, since it changes much with the k-points.", "At Cu2, a coarser mesh of k-points changes the gradient by 5%.", "By Löwdin's projections, Cu1's d orbitals hold 9.75 electrons, and dxy + dx²−y² − (dxz + dyz)/2 − dz² is −0.02, with z along the axis of Vzz; Cu2's d orbitals hold 9.75 electrons, and dxy + dx²−y² − (dxz + dyz)/2 − dz² is −0.02, with z along the axis of Vzz; Cu3's d orbitals hold 9.76 electrons, and dxy + dx²−y² − (dxz + dyz)/2 − dz² is −0.02, with z along the axis of Vzz. These counts move charge from anions to cations, so they compare only between sites with like neighbours, and to about 0.03 electron. A positive imbalance makes Vzz more positive, but uneven p orbitals, which aren't counted, often outweigh it.", "At In1, In2, In3 and In4, a coarser mesh of k-points may change the gradient by up to a quarter, or by 0.04 × 10²¹ V/m² where it is small."]}, "run_times": {"this_property": ["r²SCAN single point with electric field gradients, 2 runs (13 atoms): 29 s (500 k-points) and 43 s (864 k-points) on 16 vCPUs (AMD EPYC).", "r²SCAN single point (13 atoms, 500 k-points): 40 s on 16 vCPUs (AMD EPYC).", "Together these used 30 vCPU-minutes."]}}